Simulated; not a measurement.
{"formula": "NaBePO4", "space_group": "P2_1/c", "property": "permittivity and refractive index", "units": {}, "notes": ["The starting structure is a measured one from the Crystallography Open Database, with 84 atoms in the primitive cell.", "A method without structure_from relaxed the crystal itself. Its time sums all of its runs on this crystal, with any search of magnetic orders. A method with structure_from starts from that ground state, whose runs its time leaves out, and so does one with relaxed_again_from, which then relaxes the crystal by its own method. Runs on elements and free atoms, which many crystals share, are mostly left out too. Machines differ, so like runs' times can differ severalfold. K-points are counted before symmetry."], "notes_on_several_methods": [{"methods": ["B3LYP", "HSE06", "HSE06+D3", "HSEsol", "PBE0", "r²SCAN0", "r²SCANh"], "note": "The force constants come from a coarser k-mesh than usual, and are corrected by the change that r²SCAN shows between the two."}], "calculated": {"the local density approximation": [{"method": "LDA", "program": "dft", "structure_from": "LDA", "calculation": "the dielectric response", "qualified_as": {"refractive index": "of the electrons alone, at long wavelengths", "birefringence": "of the electrons alone, at long wavelengths; in size"}, "values": {"static permittivity": 6.53, "electronic permittivity": 2.59, "refractive index": 1.61, "birefringence": 0.0115}, "details": {"static permittivity": "a mean over directions, with 6.46 along a, 6.45 across it in the plane of a and b, and 6.68 normal to that of the calculated P2_1/c cell", "electronic permittivity": "a mean over directions, with 2.59 along a, 2.57 across it in the plane of a and b, and 2.6 normal to that of the calculated P2_1/c cell", "refractive index": "a mean over directions, with 1.61 along a, 1.6 across it in the plane of a and b, and 1.61 normal to that of the calculated P2_1/c cell"}, "vCPU_hours": 1.3, "longest_run": "LDA DFPT Γ-point phonons, permittivity and Born charges with their ground state (84 atoms, 12 k-points, further k-points of its own for the field's response): 5.0 min on 16 vCPUs (AMD EPYC)"}], "GGAs": [{"method": "BLYP", "program": "dft", "structure_from": "BLYP", "calculation": "the dielectric response", "qualified_as": {"refractive index": "of the electrons alone, at long wavelengths", "birefringence": "of the electrons alone, at long wavelengths; in size"}, "values": {"static permittivity": 7.53, "electronic permittivity": 2.47, "refractive index": 1.57, "birefringence": 0.00998}, "details": {"static permittivity": "a mean over directions, with 7.46 along a, 7.77 across it in the plane of a and b, and 7.35 normal to that of the calculated P2_1/c cell", "electronic permittivity": "a mean over directions, with 2.48 along a, 2.46 across it in the plane of a and b, and 2.49 normal to that of the calculated P2_1/c cell", "refractive index": "a mean over directions, with 1.57 along a, 1.57 across it in the plane of a and b, and 1.58 normal to that of the calculated P2_1/c cell"}, "vCPU_hours": 1.3, "longest_run": "BLYP DFPT Γ-point phonons, permittivity and Born charges with their ground state (84 atoms, 12 k-points, further k-points of its own for the field's response): 4.8 min on 16 vCPUs (AMD EPYC)"}, {"method": "PBE", "program": "dft", "structure_from": "PBE", "calculation": "the dielectric response", "qualified_as": {"refractive index": "of the electrons alone, at long wavelengths", "birefringence": "of the electrons alone, at long wavelengths; in size"}, "values": {"static permittivity": 7.18, "electronic permittivity": 2.52, "refractive index": 1.59, "birefringence": 0.0103}, "details": {"static permittivity": "a mean over directions, with 7.13 along a, 7.28 across it in the plane of a and b, and 7.13 normal to that of the calculated P2_1/c cell", "electronic permittivity": "a mean over directions, with 2.52 along a, 2.5 across it in the plane of a and b, and 2.53 normal to that of the calculated P2_1/c cell", "refractive index": "a mean over directions, with 1.59 along a, 1.58 across it in the plane of a and b, and 1.59 normal to that of the calculated P2_1/c cell"}, "vCPU_hours": 14, "longest_run": "PBE DFPT Γ-point phonons, permittivity and Born charges with their ground state (84 atoms, 12 k-points): 52 min on 16 vCPUs (AMD EPYC)"}, {"method": "PBEsol", "program": "dft", "structure_from": "PBEsol", "calculation": "the dielectric response", "qualified_as": {"refractive index": "of the electrons alone, at long wavelengths", "birefringence": "of the electrons alone, at long wavelengths; in size"}, "values": {"static permittivity": 6.87, "electronic permittivity": 2.56, "refractive index": 1.6, "birefringence": 0.011}, "details": {"static permittivity": "a mean over directions, with 6.81 along a, 6.88 across it in the plane of a and b, and 6.92 normal to that of the calculated P2_1/c cell", "electronic permittivity": "a mean over directions, with 2.56 along a, 2.54 across it in the plane of a and b, and 2.57 normal to that of the calculated P2_1/c cell", "refractive index": "a mean over directions, with 1.6 along a, 1.59 across it in the plane of a and b, and 1.6 normal to that of the calculated P2_1/c cell"}, "vCPU_hours": 2.7, "longest_run": "PBEsol DFPT Γ-point phonons, permittivity and Born charges with their ground state (84 atoms, 12 k-points, further k-points of its own for the field's response): 10 min on 16 vCPUs (Intel Xeon)"}, {"method": "revPBE", "program": "dft", "structure_from": "revPBE", "calculation": "the dielectric response", "qualified_as": {"refractive index": "of the electrons alone, at long wavelengths", "birefringence": "of the electrons alone, at long wavelengths; in size"}, "values": {"static permittivity": 7.6, "electronic permittivity": 2.47, "refractive index": 1.57, "birefringence": 0.00975}, "details": {"static permittivity": "a mean over directions, with 7.56 along a, 7.81 across it in the plane of a and b, and 7.43 normal to that of the calculated P2_1/c cell", "electronic permittivity": "a mean over directions, with 2.48 along a, 2.46 across it in the plane of a and b, and 2.49 normal to that of the calculated P2_1/c cell", "refractive index": "a mean over directions, with 1.57 along a, 1.57 across it in the plane of a and b, and 1.58 normal to that of the calculated P2_1/c cell"}, "vCPU_hours": 1.4, "longest_run": "revPBE DFPT Γ-point phonons, permittivity and Born charges with their ground state (84 atoms, 12 k-points, further k-points of its own for the field's response): 5.2 min on 16 vCPUs (AMD EPYC)"}, {"method": "RPBE", "program": "dft", "structure_from": "RPBE", "calculation": "the dielectric response", "qualified_as": {"refractive index": "of the electrons alone, at long wavelengths", "birefringence": "of the electrons alone, at long wavelengths; in size"}, "values": {"static permittivity": 7.63, "electronic permittivity": 2.47, "refractive index": 1.57, "birefringence": 0.00959}, "details": {"static permittivity": "a mean over directions, with 7.59 along a, 7.84 across it in the plane of a and b, and 7.45 normal to that of the calculated P2_1/c cell", "electronic permittivity": "a mean over directions, with 2.47 along a, 2.45 across it in the plane of a and b, and 2.48 normal to that of the calculated P2_1/c cell", "refractive index": "a mean over directions, with 1.57 along a, 1.57 across it in the plane of a and b, and 1.58 normal to that of the calculated P2_1/c cell"}, "vCPU_hours": 1.8, "longest_run": "RPBE DFPT Γ-point phonons, permittivity and Born charges with their ground state (84 atoms, 12 k-points, further k-points of its own for the field's response): 6.8 min on 16 vCPUs (AMD EPYC)"}], "GGAs with dispersion forces": [{"method": "PBE+D3", "program": "dft", "structure_from": "PBE+D3", "calculation": "the dielectric response", "qualified_as": {"refractive index": "of the electrons alone, at long wavelengths", "birefringence": "of the electrons alone, at long wavelengths; in size"}, "values": {"static permittivity": 6.55, "electronic permittivity": 2.54, "refractive index": 1.6, "birefringence": 0.0115}, "details": {"static permittivity": "a mean over directions, with 6.49 along a, 6.51 across it in the plane of a and b, and 6.66 normal to that of the calculated P2_1/c cell", "electronic permittivity": "a mean over directions, with 2.55 along a, 2.52 across it in the plane of a and b, and 2.56 normal to that of the calculated P2_1/c cell", "refractive index": "a mean over directions, with 1.6 along a, 1.59 across it in the plane of a and b, and 1.6 normal to that of the calculated P2_1/c cell"}, "vCPU_hours": 16, "longest_run": "PBE+D3 DFPT Γ-point phonons, permittivity and Born charges with their ground state (84 atoms, 12 k-points): 59 min on 16 vCPUs (AMD EPYC)"}, {"method": "revPBE+D3", "program": "dft", "structure_from": "revPBE+D3", "calculation": "the dielectric response", "qualified_as": {"refractive index": "of the electrons alone, at long wavelengths", "birefringence": "of the electrons alone, at long wavelengths; in size"}, "values": {"static permittivity": 6.32, "electronic permittivity": 2.53, "refractive index": 1.59, "birefringence": 0.0118}, "details": {"static permittivity": "a mean over directions, with 6.24 along a, 6.27 across it in the plane of a and b, and 6.45 normal to that of the calculated P2_1/c cell", "electronic permittivity": "a mean over directions, with 2.54 along a, 2.51 across it in the plane of a and b, and 2.55 normal to that of the calculated P2_1/c cell", "refractive index": "a mean over directions, with 1.59 along a, 1.58 across it in the plane of a and b, and 1.6 normal to that of the calculated P2_1/c cell"}, "vCPU_hours": 1.4, "longest_run": "revPBE+D3 DFPT Γ-point phonons, permittivity and Born charges with their ground state (84 atoms, 12 k-points, further k-points of its own for the field's response): 5.2 min on 16 vCPUs (AMD EPYC)"}], "meta-GGAs": [{"method": "r²SCAN", "program": "dft", "structure_from": "r²SCAN", "calculation": "the dielectric response", "qualified_as": {"refractive index": "of the electrons alone, at long wavelengths", "birefringence": "of the electrons alone, at long wavelengths; in size"}, "values": {"static permittivity": 6.41, "electronic permittivity": 2.43, "refractive index": 1.56, "birefringence": 0.01}, "details": {"static permittivity": "a mean over directions, with 6.37 along a, 6.38 across it in the plane of a and b, and 6.49 normal to that of the calculated P2_1/c cell", "electronic permittivity": "a mean over directions, with 2.44 along a, 2.42 across it in the plane of a and b, and 2.45 normal to that of the calculated P2_1/c cell", "refractive index": "a mean over directions, with 1.56 along a, 1.55 across it in the plane of a and b, and 1.56 normal to that of the calculated P2_1/c cell"}, "vCPU_hours": 1.9, "longest_run": "r²SCAN DFPT Γ-point phonons, permittivity and Born charges with their ground state (84 atoms, 12 k-points, further k-points of its own for the field's response): 7.1 min on 16 vCPUs (AMD EPYC)"}, {"method": "r²SCAN", "program": "dft", "structure_from": "r²SCAN+rVV10", "calculation": "the dielectric response", "qualified_as": {"refractive index": "of the electrons alone, at long wavelengths", "birefringence": "of the electrons alone, at long wavelengths; in size"}, "values": {"electronic permittivity": 2.45, "refractive index": 1.56, "birefringence": 0.0104}, "details": {"electronic permittivity": "a mean over directions, with 2.45 along a, 2.43 across it in the plane of a and b, and 2.46 normal to that of the calculated P2_1/c cell", "refractive index": "a mean over directions, with 1.57 along a, 1.56 across it in the plane of a and b, and 1.57 normal to that of the calculated P2_1/c cell"}, "vCPU_hours": 12, "longest_run": "r²SCAN+rVV10 finite-difference Γ-point phonons with their ground state (84 atoms, 12 k-points): 45 min on 16 vCPUs (Intel Xeon)", "time_is_shared_with": ["r²SCAN+rVV10"]}, {"method": "r²SCAN", "program": "dft", "structure_from": "r²SCAN+D4", "calculation": "the dielectric response", "qualified_as": {"refractive index": "of the electrons alone, at long wavelengths", "birefringence": "of the electrons alone, at long wavelengths; in size"}, "values": {"electronic permittivity": 2.44, "refractive index": 1.56, "birefringence": 0.0103}, "details": {"electronic permittivity": "a mean over directions, with 2.45 along a, 2.42 across it in the plane of a and b, and 2.46 normal to that of the calculated P2_1/c cell", "refractive index": "a mean over directions, with 1.56 along a, 1.56 across it in the plane of a and b, and 1.57 normal to that of the calculated P2_1/c cell"}, "vCPU_hours": 11, "longest_run": "r²SCAN+D4 finite-difference Γ-point phonons with their ground state (84 atoms, 12 k-points): 40 min on 16 vCPUs (Intel Xeon)", "time_is_shared_with": ["r²SCAN+D4"]}, {"method": "r²SCAN+D3", "program": "dft", "structure_from": "r²SCAN+D3", "calculation": "the dielectric response", "qualified_as": {"refractive index": "of the electrons alone, at long wavelengths", "birefringence": "of the electrons alone, at long wavelengths; in size"}, "values": {"static permittivity": 6.18, "electronic permittivity": 2.45, "refractive index": 1.56, "birefringence": 0.0104}, "details": {"static permittivity": "a mean over directions, with 6.13 along a, 6.1 across it in the plane of a and b, and 6.31 normal to that of the calculated P2_1/c cell", "electronic permittivity": "a mean over directions, with 2.45 along a, 2.43 across it in the plane of a and b, and 2.46 normal to that of the calculated P2_1/c cell", "refractive index": "a mean over directions, with 1.57 along a, 1.56 across it in the plane of a and b, and 1.57 normal to that of the calculated P2_1/c cell"}, "vCPU_hours": 1.6, "longest_run": "r²SCAN+D3 DFPT Γ-point phonons, permittivity and Born charges with their ground state (84 atoms, 12 k-points, further k-points of its own for the field's response): 5.8 min on 16 vCPUs (AMD EPYC)"}, {"method": "r²SCAN+D4", "program": "dft", "structure_from": "r²SCAN+D4", "calculation": "the dielectric response", "values": {"static permittivity": 6.27}, "details": {"static permittivity": "a mean over directions, with 6.22 along a, 6.22 across it in the plane of a and b, and 6.38 normal to that of the calculated P2_1/c cell"}, "vCPU_hours": 11, "longest_run": "r²SCAN+D4 finite-difference Γ-point phonons with their ground state (84 atoms, 12 k-points): 40 min on 16 vCPUs (Intel Xeon)", "time_is_shared_with": ["r²SCAN"]}, {"method": "r²SCAN+rVV10", "program": "dft", "structure_from": "r²SCAN+rVV10", "calculation": "the dielectric response", "values": {"static permittivity": 6.2}, "details": {"static permittivity": "a mean over directions, with 6.15 along a, 6.12 across it in the plane of a and b, and 6.33 normal to that of the calculated P2_1/c cell"}, "vCPU_hours": 12, "longest_run": "r²SCAN+rVV10 finite-difference Γ-point phonons with their ground state (84 atoms, 12 k-points): 45 min on 16 vCPUs (Intel Xeon)", "time_is_shared_with": ["r²SCAN"]}], "hybrid functionals": [{"method": "B3LYP", "program": "dft", "structure_from": "B3LYP", "calculation": "the dielectric response", "qualified_as": {"refractive index": "of the electrons alone, at long wavelengths", "birefringence": "of the electrons alone, at long wavelengths; in size"}, "values": {"static permittivity": 7.01, "electronic permittivity": 2.37, "refractive index": 1.54, "birefringence": 0.0093}, "details": {"static permittivity": "a mean over directions, with 6.96 along a, 7.19 across it in the plane of a and b, and 6.89 normal to that of the calculated P2_1/c cell", "electronic permittivity": "a mean over directions, with 2.37 along a, 2.35 across it in the plane of a and b, and 2.38 normal to that of the calculated P2_1/c cell", "refractive index": "a mean over directions, with 1.54 along a, 1.53 across it in the plane of a and b, and 1.54 normal to that of the calculated P2_1/c cell"}, "vCPU_hours": 132, "longest_run": "B3LYP DFPT Γ-point phonons with their ground state (84 atoms, 4 k-points): 3.8 h on 32 vCPUs (AMD EPYC)"}, {"method": "HSE06", "program": "dft", "structure_from": "HSE06", "calculation": "the dielectric response", "qualified_as": {"refractive index": "of the electrons alone, at long wavelengths", "birefringence": "of the electrons alone, at long wavelengths; in size"}, "values": {"static permittivity": 6.73, "electronic permittivity": 2.38, "refractive index": 1.54, "birefringence": 0.00937}, "details": {"static permittivity": "a mean over directions, with 6.69 along a, 6.8 across it in the plane of a and b, and 6.7 normal to that of the calculated P2_1/c cell", "electronic permittivity": "a mean over directions, with 2.38 along a, 2.36 across it in the plane of a and b, and 2.39 normal to that of the calculated P2_1/c cell", "refractive index": "a mean over directions, with 1.54 along a, 1.54 across it in the plane of a and b, and 1.55 normal to that of the calculated P2_1/c cell"}, "vCPU_hours": 61, "longest_run": "r²SCAN DFPT Γ-point phonons with their ground state (84 atoms, 12 k-points): 78 min on 16 vCPUs (AMD EPYC)"}, {"method": "HSE06+D3", "program": "dft", "structure_from": "HSE06+D3", "calculation": "the dielectric response", "qualified_as": {"refractive index": "of the electrons alone, at long wavelengths", "birefringence": "of the electrons alone, at long wavelengths; in size"}, "values": {"static permittivity": 6.13, "electronic permittivity": 2.41, "refractive index": 1.55, "birefringence": 0.0103}, "details": {"static permittivity": "a mean over directions, with 6.09 along a, 6.07 across it in the plane of a and b, and 6.25 normal to that of the calculated P2_1/c cell", "electronic permittivity": "a mean over directions, with 2.41 along a, 2.39 across it in the plane of a and b, and 2.42 normal to that of the calculated P2_1/c cell", "refractive index": "a mean over directions, with 1.55 along a, 1.55 across it in the plane of a and b, and 1.56 normal to that of the calculated P2_1/c cell"}, "vCPU_hours": 37, "longest_run": "HSE06+D3 DFPT Γ-point phonons with their ground state (84 atoms, 4 k-points): 48 min on 32 vCPUs (AMD EPYC)"}, {"method": "HSEsol", "program": "dft", "structure_from": "HSEsol", "calculation": "the dielectric response", "qualified_as": {"refractive index": "of the electrons alone, at long wavelengths", "birefringence": "of the electrons alone, at long wavelengths; in size"}, "values": {"static permittivity": 6.53, "electronic permittivity": 2.41, "refractive index": 1.55, "birefringence": 0.00983}, "details": {"static permittivity": "a mean over directions, with 6.47 along a, 6.54 across it in the plane of a and b, and 6.57 normal to that of the calculated P2_1/c cell", "electronic permittivity": "a mean over directions, with 2.41 along a, 2.39 across it in the plane of a and b, and 2.42 normal to that of the calculated P2_1/c cell", "refractive index": "a mean over directions, with 1.55 along a, 1.55 across it in the plane of a and b, and 1.56 normal to that of the calculated P2_1/c cell"}, "vCPU_hours": 131, "longest_run": "HSEsol DFPT Γ-point phonons with their ground state (84 atoms, 4 k-points): 3.7 h on 32 vCPUs (AMD EPYC)"}, {"method": "PBE0", "program": "dft", "structure_from": "PBE0", "calculation": "the dielectric response", "qualified_as": {"refractive index": "of the electrons alone, at long wavelengths", "birefringence": "of the electrons alone, at long wavelengths; in size"}, "values": {"static permittivity": 6.71, "electronic permittivity": 2.38, "refractive index": 1.54, "birefringence": 0.00942}, "details": {"static permittivity": "a mean over directions, with 6.67 along a, 6.78 across it in the plane of a and b, and 6.69 normal to that of the calculated P2_1/c cell", "electronic permittivity": "a mean over directions, with 2.38 along a, 2.36 across it in the plane of a and b, and 2.39 normal to that of the calculated P2_1/c cell", "refractive index": "a mean over directions, with 1.54 along a, 1.54 across it in the plane of a and b, and 1.55 normal to that of the calculated P2_1/c cell"}, "vCPU_hours": 140, "longest_run": "PBE0 DFPT Γ-point phonons with their ground state (84 atoms, 4 k-points): 3.2 h on 32 vCPUs (AMD EPYC)"}, {"method": "r²SCAN0", "program": "dft", "structure_from": "r²SCAN0", "calculation": "the dielectric response", "qualified_as": {"refractive index": "of the electrons alone, at long wavelengths", "birefringence": "of the electrons alone, at long wavelengths; in size"}, "values": {"static permittivity": 6.25, "electronic permittivity": 2.34, "refractive index": 1.53, "birefringence": 0.0093}, "details": {"static permittivity": "a mean over directions, with 6.21 along a, 6.23 across it in the plane of a and b, and 6.32 normal to that of the calculated P2_1/c cell", "electronic permittivity": "a mean over directions, with 2.35 along a, 2.33 across it in the plane of a and b, and 2.35 normal to that of the calculated P2_1/c cell", "refractive index": "a mean over directions, with 1.53 along a, 1.52 across it in the plane of a and b, and 1.53 normal to that of the calculated P2_1/c cell"}, "vCPU_hours": 182, "longest_run": "r²SCAN0 DFPT Γ-point phonons with their ground state (84 atoms, 4 k-points): 5.4 h on 32 vCPUs (Intel Xeon)"}, {"method": "r²SCANh", "program": "dft", "structure_from": "r²SCANh", "calculation": "the dielectric response", "qualified_as": {"refractive index": "of the electrons alone, at long wavelengths", "birefringence": "of the electrons alone, at long wavelengths; in size"}, "values": {"static permittivity": 6.34, "electronic permittivity": 2.39, "refractive index": 1.55, "birefringence": 0.00955}, "details": {"static permittivity": "a mean over directions, with 6.3 along a, 6.31 across it in the plane of a and b, and 6.41 normal to that of the calculated P2_1/c cell", "electronic permittivity": "a mean over directions, with 2.4 along a, 2.38 across it in the plane of a and b, and 2.41 normal to that of the calculated P2_1/c cell", "refractive index": "a mean over directions, with 1.55 along a, 1.54 across it in the plane of a and b, and 1.55 normal to that of the calculated P2_1/c cell"}, "vCPU_hours": 123, "longest_run": "r²SCANh DFPT Γ-point phonons with their ground state (84 atoms, 4 k-points): 3.5 h on 32 vCPUs (AMD EPYC)"}]}}